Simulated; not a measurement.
{"formula": "MnAl2O4", "space_group": "Fd-3m", "property": "the elastic constants, and the bulk, shear and Young's moduli, in a hybrid", "method": {"name": "small strains in a hybrid, starting from the crystal as relaxed in PBE0", "program": "dft", "run_in": "PBE0", "as_run": ["The DFT code strained the relaxed crystal in PBE0. Its stresses aren't corrected for its coarse k-mesh, since r²SCAN may not hold this insulator's state."], "in_general": "The crystal is strained slightly along each independent direction, in the hybrid that relaxed it and its own magnetic order. Each cell's atoms are relaxed on a coarse k-mesh, and r²SCAN's change of stress on a fine one corrects for that, except in a magnetic or correlated insulator, or where a strain nearly closes r²SCAN's gap. The moduli are Hill's means at 0 K. The DFT code relaxes the crystal and each strained cell's atoms, and gives the stresses. Our own scripts combine them and fit the constants."}, "notes": ["The DFT code strained the relaxed crystal in PBE0. Its stresses aren't corrected for its coarse k-mesh, since r²SCAN may not hold this insulator's state."], "values": {"bulk_modulus_in_GPa": 201, "shear_modulus_in_GPa": 86, "Young's_modulus_in_GPa": 225}, "structure": {"origin_choice": 2, "cell": {"a": 8.192}, "sites": [["Mn", "8a", 0.125, 0.125, 0.125], ["Al", "16d", 0.5, 0.5, 0.5], ["O", "32e", 0.2664, 0.2664, 0.2664]], "relaxed_in": "PBE0", "starting_structure": "a calculated one from the Materials Project"}, "notes_on_the_results": {"notes": ["Elastic constants in GPa (atoms relaxed under strains of about 1%): C₁₁ = 276, C₁₂ = 164, C₄₄ = 114.", "A polycrystal, by Hill's mean: bulk modulus 201 GPa, shear modulus 85.7 GPa, Young's modulus 225 GPa, Poisson's ratio 0.31."]}, "run_times": {"this_calculation": ["PBE0 relaxation in a fixed cell for the elastic constants, 3 runs (14 atoms, 3×3×3 k-mesh, spin-polarised): from 11 s (2 steps) to 47 s (3 steps) on 16 vCPUs (AMD EPYC), summing to 1.8 min."]}}